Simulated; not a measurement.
{"formula": "Zr3ZnIn2", "space_group": "P4/mmm", "property": "relaxed structure and formation energy", "method": {"name": "r²SCAN", "program": "dft", "known_error": "On alloys and other crystals with few anions or none in our tests, it missed measured formation enthalpies by 0.05 eV per atom and volumes by 1.5% on average. Its competing phases and elements may have used any of our builds. Put on one zero, their energies agreed within 0.13 meV per atom in nine of ten, but about one magnetic run in fifty ended in another state."}, "notes": ["A learned potential took the relaxation's first steps, and DFT finished it. No distortion of lower symmetry was looked for, except any that an order of spins or orbitals brings, so the crystal may be unstable against one.", "The hull is built from a list of measured and predicted phases of these elements, in the same method. Most of those were relaxed by a learned potential and then loosely by DFT, which in a few left the potential's cell as it was.", "In our tests the cohesive energies of 22 transition metals missed by 0.4 eV per atom on average, and a compound carries its elements' errors in proportion.", "The states at the Fermi level are averaged over about 0.1 eV.", "A label such as Zr1 counts that element's sites, in the structure's order.", "The formation energy is relative to ω-Zr (lower in r²SCAN than its usual form), hcp Zn and tetragonal In.", "Our list of phases has no other structure of this formula, so none was compared."], "values": {"formation_energy_eV_per_atom": -0.381, "energy_above_hull_meV_per_atom": 22, "cohesive_energy_eV_per_atom": 4.27, "band_gap_eV": 0.0, "states_at_fermi_level_per_eV_per_atom": 0.59, "unenhanced_sommerfeld_coefficient_mJ_per_K2_per_mol_of_atoms": 1.4, "density_g_per_cm3": 7.6, "volume_Å3_per_atom": 20.71, "magnetic_order": "none", "dimensions_of_bonding": 3, "is_polar": false, "nearest_neighbours_Å": {"Zr–Zn": 2.9, "In–In": 3.12, "Zr–Zr": 3.12}, "neighbours": {"Zr1": "4 Zr at 3.12 Å and 8 In at 3.14 Å [cuboctahedron]", "Zr2": "4 Zn at 2.90 Å, 4 Zr at 3.12 Å and 4 In at 3.16 Å [cuboctahedron]", "Zn": "8 Zr at 2.90 Å and 4 Zn at 3.12 Å [cuboctahedron]", "In": "4 In at 3.12 Å and 8 Zr (4 at 3.14 and 4 at 3.16 Å) [cuboctahedron]"}, "lowest_mixture_of_other_formulas": [{"formula": "Zr5ZnIn3", "space_group": "P6_3/mcm", "share_of_atoms": 0.5, "formation_energy_eV_per_atom": -0.392, "structure_is_by_analogy": true}, {"formula": "ZrIn", "space_group": "P4/mmm", "share_of_atoms": 0.333, "formation_energy_eV_per_atom": -0.434, "structure_is_from": "the Materials Project"}, {"formula": "ZrZn2", "space_group": "Fd-3m", "share_of_atoms": 0.167, "formation_energy_eV_per_atom": -0.374, "structure_is_from": "the Materials Project"}], "energy_above_that_mixture_meV_per_atom": 22}, "structure": {"cell": {"a": 3.122, "c": 12.753}, "sites": [["Zr", "1a", 0, 0, 0], ["Zr", "2g", 0, 0, 0.3528], ["Zn", "1d", 0.5, 0.5, 0.5], ["In", "2h", 0.5, 0.5, 0.175]], "relaxed_in": "r²SCAN", "before_relaxation": {"source": "a calculated one from the Alexandria database", "space_group": "P4/mmm", "cell": {"a": 3.126, "c": 12.891}, "sites": [["Zr", "1a", 0, 0, 0], ["Zr", "2g", 0, 0, 0.3519], ["Zn", "1d", 0.5, 0.5, 0.5], ["In", "2h", 0.5, 0.5, 0.1747]]}}, "notes_on_the_results": {"notes": ["The relaxed crystal is itself among the listed phases, one from Alexandria.", "No lower state came from starting with parallel or opposed spins."]}, "run_times": {"relaxation_and_ground_state": ["The learned potential PET-MAD, first guess at the structure, which DFT may not use (6 atoms): 9 s on 4 vCPUs (Intel Xeon).", "r²SCAN single point, 11 runs: from 10 s (6 atoms, 726 k-points) to 33 s (12 atoms, 128 k-points, spin-polarised, light settings) on 4 vCPUs, summing to 3.5 min.", "r²SCAN relaxation (6 atoms, 288 k-points, 5 steps): 13 s on 4 vCPUs (AMD EPYC).", "r²SCAN single point with band energies (6 atoms, 507 k-points, bands at 198 k-points): 48 s on 4 vCPUs (Intel Xeon).", "Together these used 19 vCPU-minutes."]}}